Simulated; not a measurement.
{"formula": "Y2GeTe", "space_group": "R3m", "property": "Bader charges", "method": {"name": "r²SCAN+rVV10, with Bader's analysis of the density", "program": "our DFT code", "known_error": "In our tests on over 100 crystals, our DFT code's and VASP's mean charges of an element differed by 0.01 e in the median, and by about 0.3 e at most, in perchlorates, where our DFT code's match a calculation with all the electrons."}, "notes": ["A Bader charge is not an oxidation state: in a salt it's usually smaller, and in an alloy it also counts how the atoms share the space.", "Our own script averages the atoms' charges, and gives any maximum of the density on a bond between two like atoms of a non-metal or metalloid to those atoms.", "Electrons between the atoms, as in an electride, count as an atom's unless the density has a maximum there.", "The values leave out spin–orbit coupling."], "caution": "The crystal's structure or ground state is in some doubt; see the notes after the results.", "structure": {"cell": {"a": 4.196, "c": 21.834}, "sites": [["Y", "3a", 0, 0, 0], ["Y", "3a", 0, 0, 0.1902], ["Ge", "3a", 0, 0, 0.5936], ["Te", "3a", 0, 0, 0.7631]], "relaxed_in": "r²SCAN+rVV10", "starting_structure": "a calculated one from the Alexandria database"}, "values": {"mean_charges_e": {"Y": 1.72, "Ge": -2.08, "Te": -1.37}, "mean_basin_volumes_Å3": {"Y": 17.0, "Ge": 35.5, "Te": 41.5}}, "ground_state": {"method": "r²SCAN+rVV10", "program": "our DFT code", "energy_above_hull_meV_per_atom": 81, "magnetic_order": "none"}, "notes_on_the_results": {"notes": ["The remaining notes are on the crystal's structure and ground state.", "The crystal lies 81 meV per atom above another structure of this formula, one from Alexandria in space group R-3m.", "The ground state's bands, in r²SCAN+rVV10, touch or overlap only slightly, and that functional can close a real gap."]}, "run_times": {"this_property": ["Our DFT code, r²SCAN+rVV10 single point with Bader charges (4 atoms, 2,048 k-points): 56 s on 4 vCPUs (Intel Xeon)."]}}